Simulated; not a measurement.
{"formula": "Tl3Ba2USe6", "space_group": "C2/m", "property": "altermagnetism and spin splitting", "method": {"name": "r²SCAN+rVV10", "program": "dft", "known_error": "Its classing of a given order agreed with a second analysis for all 137 antiferromagnets in our tests, so it is as sure as the calculated order and structure."}, "notes": ["In the calculated order, spins are opposed in all of the U–U pairs at 7.81 Å and in none at 7.83 Å. The real crystal's pattern can be another.", "The values leave out spin–orbit coupling.", "The remaining notes are on the crystal's structure and ground state.", "A partly filled 5f shell has several states in r²SCAN, and a calculation can end in one that is up to 0.1 eV per atom above the lowest, with another gap and another ranking of the magnetic orders.", "The moments on uranium are the spins alone, without the orbital moment, which opposes the spin and is usually as large or larger. The real moments on uranium, and their order, may be quite different, or they may vanish.", "r²SCAN puts the filled 5f levels of uranium too high and the empty ones too low, so the real gap may be much wider than r²SCAN's.", "With spin–orbit coupling a gap in r²SCAN+rVV10 is usually too narrow, so it needn't be nearer the real one than the gap without.", "r²SCAN+rVV10 can choose the wrong magnetic order, or give one to a crystal that really has none."], "caution": "The crystal's structure or ground state is in some doubt; see the notes after the results.", "structure": {"cell": {"a": 7.886, "b": 13.531, "c": 7.809, "beta": 109.12}, "sites": [["Tl", "2a", 0, 0, 0], ["Tl", "4g", 0, 0.3336, 0], ["Ba", "4h", 0, 0.1659, 0.5], ["U", "2d", 0, 0.5, 0.5], ["Se", "4i", 0.2877, 0, 0.7278], ["Se", "8j", 0.2157, 0.3566, 0.7152]], "relaxed_in": "r²SCAN+rVV10", "starting_structure": "a calculated one from the Alexandria database"}, "values": {"is_altermagnet": false, "largest_spin_moment_within_a_sphere_μB": 1.37}, "ground_state": {"method": "r²SCAN+rVV10", "program": "dft", "energy_above_hull_meV_per_atom": 0, "magnetic_order": "antiferromagnetic"}, "notes_on_the_results": {"notes": ["It isn't an altermagnet, since a translation takes one spin's atoms to the other's, which makes the two spins' bands the same at every k-point. None of the orders that were searched is one.", "The remaining notes are on the crystal's structure and ground state.", "The ground state's band edges weren't searched for again with spin–orbit coupling, so its gap with that may be too wide."]}}